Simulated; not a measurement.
{"formula": "C7H6BFO2", "space_group": "P-1", "property": "band gap", "method": {"name": "HSE06, without phonons or spin–orbit coupling, but for the values that name the coupling", "program": "dft", "known_error": "In our tests on crystals of molecules or rare-gas atoms, HSE06's gap was 2 to 4.6 eV narrower than our G₀W₀'s and 3.8 narrower than one measured band gap, though 0.3 above one edge of absorption."}, "notes": ["Coordinates of k are in the reciprocal axes of the conventional cell."], "values": {"band_gap_eV": 4.99, "gap_type": "indirect", "valence_top_at": "zone-boundary point k = (0, 0.5, 0)", "conduction_bottom_at": "zone-boundary point k = (0.5, −0.5, 0.5)", "least_direct_gap_eV": 5.16, "least_direct_gap_at": "zone-boundary point k = (0.5, −0.5, 0)", "band_gap_with_spin_orbit_eV": 4.99}, "structure": {"cell": {"a": 3.778, "b": 6.251, "c": 13.835, "alpha": 97.7, "beta": 92.81, "gamma": 100.65}, "sites": [["C", "2i", 0.0126, 0.1666, 0.1084], ["C", "2i", 0.0273, 0.6201, 0.3108], ["C", "2i", 0.0684, 0.7303, 0.7933], ["C", "2i", 0.0737, 0.496, 0.2222], ["C", "2i", 0.1573, 0.481, 0.6181], ["C", "2i", 0.2511, 0.8366, 0.7232], ["C", "2i", 0.2894, 0.7063, 0.6369], ["H", "2i", 0.1352, 0.7956, 0.3256], ["H", "2i", 0.1649, 0.0349, 0.1127], ["H", "2i", 0.2016, 0.3892, 0.5492], ["H", "2i", 0.2319, 0.8988, 0.9399], ["H", "2i", 0.3583, 1.0118, 0.7349], ["H", "2i", 0.4248, 0.2945, 0.9565], ["B", "2i", 0.2711, 0.5405, 0.1296], ["O", "2i", 0.2266, 0.3416, 0.0664], ["O", "2i", 0.4615, 0.7283, 0.1055], ["F", "2i", 0.4646, 0.8043, 0.5668]], "relaxed_in": "r²SCAN+rVV10", "starting_structure": "a measured one from the Crystallography Open Database"}, "ground_state": {"method": "r²SCAN+rVV10", "program": "dft", "energy_above_hull_meV_per_atom": 257, "band_gap_eV": 4.23, "magnetic_order": "none"}, "notes_on_the_results": {"notes": ["Spin–orbit coupling doesn't change the gap in r²SCAN on this structure, and so is taken not to change HSE06's.", "The remaining notes are on the crystal's structure and ground state.", "Its volume ends 5% smaller than in the measured structure from which it began. The calculation leaves out thermal and zero-point expansion."]}, "run_times": {"this_property": ["HSE06 single point with band energies (34 atoms, 20 k-points, bands at 8 k-points): 13 s on 16 vCPUs (AMD EPYC).", "r²SCAN single point, 2 runs (34 atoms): 5 s (32 k-points) and 7 s (140 k-points) on 16 vCPUs (AMD EPYC).", "r²SCAN single point with band energies, 3 runs (34 atoms, 32 k-points): from 7 s (bands at 51 k-points) to 19 s (bands at 150 k-points) on 16 vCPUs, summing to 34 s.", "r²SCAN+SOC single point with band energies (34 atoms, 32 k-points, with a search for the band edges over many further k-points): 17 s on 16 vCPUs (AMD EPYC).", "Together these used 20 vCPU-minutes.", "Of these, the runs added for a study of the band edges with spin–orbit coupling (methods run: r²SCAN, r²SCAN+SOC) used 17 vCPU-minutes.", "A calculation may also rest on runs that weren't added for it."]}}